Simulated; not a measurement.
{"formula": "LiTa3O8", "space_group": "C2/c", "property": "surface energy and band edges", "of": {"face": "(2 2 -1)", "termination": "O, with O at 0.22 Å, 2 O at 0.37 Å, O at 0.53 Å, O at 0.73 Å and LiTa3 at 1.09 Å beneath it as cut"}, "method": {"name": "r²SCAN on a slab, with HSE06 for the band edges that are marked so", "program": "dft", "known_error": "In our tests on ten faces, ionisation energies were on average 0.4 eV off in HSE06 and 0.8 in r²SCAN, and up to 1.1 and 1.7 too low (MgO), and seven faces' affinities 0.3 and 0.4 eV off on average, and up to 0.9 and 1.2; the surface energy is untested."}, "notes": ["The band edges are the crystal's own, and leave out the face's states in the gap.", "The cut breaks 8.7 Ta–O (1.90 to 2.08 Å) and 4.3 Li–O (2.09 to 2.38 Å) bonds per nm², for the two new faces together.", "The slab is bare and stoichiometric. A learned potential (PET-OMat) chose its cut and starting positions, from which r²SCAN relaxed it, with its middle held. A reconstruction may have been missed.", "The values leave out spin–orbit coupling.", "The remaining notes are on the crystal's structure and ground state.", "In a wide-gap oxide of Ti, V, Nb, Ta, Mo or W, the gap in r²SCAN is typically 0 to 15% below the measured edge of absorption, by our tests."], "caution": "The crystal's structure or ground state is in some doubt; see the notes after the results.", "values": {"surface_energy_J_per_m2": 1.04, "ionisation_energy_eV": 8.03, "electron_affinity_eV": 4.1, "ionisation_energy_hse06_eV": 8.79, "electron_affinity_hse06_eV": 3.81, "gap_at_face_eV": 3.48, "filled_surface_states_above_valence_top_eV": 0.45, "tensile_surface_stress_averaged_over_directions_N_per_m": 1.2, "outer_atoms_move_out_from_slab_middle_A": {"O": -0.09}}, "structure": {"cell": {"a": 9.429, "b": 11.564, "c": 5.044, "beta": 90.94}, "sites": [["Li", "4e", 0, 0.1572, 0.25], ["Ta", "4e", 0, 0.6692, 0.25], ["Ta", "8f", 0.2406, 0.0868, 0.7463], ["O", "8f", 0.1167, 0.197, 0.6048], ["O", "8f", 0.1165, 0.3219, 0.0754], ["O", "8f", 0.1325, 0.4366, 0.5818], ["O", "8f", 0.1461, 0.0491, 0.064]], "relaxed_in": "r²SCAN", "starting_structure": "a calculated one from the Materials Project", "slab": {"atoms": 144, "thickness_A": 17.9, "surface_cell": {"a": 7.46, "b": 12.49, "gamma": 97.4}}}, "ground_state": {"method": "r²SCAN", "program": "dft", "energy_above_hull_meV_per_atom": 0, "magnetic_order": "none"}, "notes_on_the_results": {"notes": ["Relaxing forms new Li–O bonds of 1.96 Å in place of severed ones.", "The remaining notes are on the crystal's structure and ground state.", "Learned potentials relaxed some other structures of this formula and put them higher, and DFT didn't calculate them, so one may still be lower."]}, "run_times": {"this_property": ["The learned potential PET-OMat, first guess at the structure, which DFT may not use (24 atoms): 12 s on 4 vCPUs (AMD EPYC).", "The learned potential PET-OMat, screening and relaxations of candidate slabs, 4 runs: from 2.2 min (at most 128 atoms, 1 face) to 10 min (at most 128 atoms, 13 faces) on 16 vCPUs, summing to 23 min.", "r²SCAN relaxation in a fixed cell, 8 runs (cell with vacuum): from 58 s (48 atoms, 8 k-points, 6 steps) to 18 min (96 atoms, 6 k-points, 9 steps) on 16 vCPUs, summing to 48 min.", "r²SCAN single point, 10 runs (cell with vacuum): from 13 s (48 atoms, 12 k-points) to 2.2 min (144 atoms, 6 k-points) on 16 vCPUs, summing to 8.2 min.", "r²SCAN single point, 5 runs: from 12 s (24 atoms, 54 k-points) to 29 s (48 atoms, 6 k-points, cell with vacuum) on 4 vCPUs (AMD EPYC), summing to 1.7 min.", "r²SCAN single point with band energies, 4 runs (cell with vacuum): from 94 s (72 atoms, 12 k-points, bands at 22 k-points) to 6.2 min (144 atoms, 6 k-points, bands at 17 k-points) on 16 vCPUs, summing to 12 min.", "r²SCAN single point with band energies, 2 runs (24 atoms, bands at 1 k-point): 8 s (30 k-points) and 10 s (24 k-points) on 4 vCPUs (AMD EPYC).", "HSE06 single point with band energies (24 atoms, 24 k-points, bands at 3 k-points): 74 s on 16 vCPUs (AMD EPYC).", "HSE06 single point, 3 runs (48 atoms, 6 k-points, cell with vacuum): 6.4 to 8.6 min each on 16 vCPUs (AMD EPYC), summing to 22 min.", "HSE06 single point (96 atoms, 2 k-points, cell with vacuum): 8.4 min on 32 vCPUs (AMD EPYC).", "Together these used 35 vCPU-hours.", "These runs were for 4 cuts of its faces together."]}}